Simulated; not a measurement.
{"formula": "Ag2PtF8", "space_group": "C2/m", "property": "infrared spectrum", "method": {"name": "r²SCAN, from the harmonic vibrations at Γ and the Born charges, with those charges from Berry phases, and with the electronic permittivity in HSE06", "program": "dft", "known_error": "In our tests of r²SCAN on 200 measured infrared and Raman lines of 41 crystals, half of the frequencies were within 1.6% and nine in ten within 7%, soft ones worst, but no intensity was compared with a measurement; none of those tests was on a magnet."}, "notes": ["In our tests HSE06's electronic permittivity was 5% below the measured one in MnO, and 7 to 25% below PBEsol+U's in four oxides.", "By symmetry, the optical modes are 9Ag + 6Bg, seen in Raman spectra alone; and 6Au + 9Bu, seen in infrared spectra alone.", "Only a few kinds of bond are examined in naming a mode's motion, so it may also stretch others.", "The magnetic order has less symmetry than the atoms, and the modes are averaged over its domains, so any splitting that it causes is left out.", "The lines are at their harmonic, transverse frequencies. Stability away from Γ wasn't calculated. Intensities are areas, averaged over directions and for a mole of the formula as it's written. A relative one has the largest as 100, and is null where symmetry forbids the line. Brackets give the direction of the field that is absorbed. Only the main shares of the kinetic energy are given.", "The values leave out spin–orbit coupling.", "The remaining notes are on the crystal's structure and ground state.", "r²SCAN can choose the wrong magnetic order, or give one to a crystal that really has none."], "caution": "Some of these results are doubtful; see the notes after them.", "values": {"infrared_active_lines": 15, "strongest_line_cm-1": 565, "its_intensity_km_per_mol": 600, "total_intensity_km_per_mol": 2261, "highest_polar_longitudinal_frequency_cm-1": 613, "lines": [{"frequency_cm-1": 43, "symmetry": "Bu (⊥ b)", "relative_intensity": 2, "raman_active": false, "kinetic_energy": "Ag 46%, Pt 29%, F 25%"}, {"frequency_cm-1": 63, "symmetry": "Bg", "relative_intensity": null, "raman_active": true, "kinetic_energy": "F 61%, Ag 39%"}, {"frequency_cm-1": 94, "symmetry": "Ag", "relative_intensity": null, "raman_active": true, "kinetic_energy": "Ag 58%, F 42%"}, {"frequency_cm-1": 101, "symmetry": "Bg", "relative_intensity": null, "raman_active": true, "kinetic_energy": "F 73%, Ag 27%"}, {"frequency_cm-1": 113, "symmetry": "Ag", "relative_intensity": null, "raman_active": true, "kinetic_energy": "Ag 81%, F 19%"}, {"frequency_cm-1": 120, "symmetry": "Au (∥ b)", "relative_intensity": 3, "raman_active": false, "kinetic_energy": "F 57%, Pt 26%, Ag 17%"}, {"frequency_cm-1": 132, "symmetry": "Bu (⊥ b)", "relative_intensity": 11, "raman_active": false, "kinetic_energy": "Ag 41%, F 30%, Pt 29%"}, {"frequency_cm-1": 139, "symmetry": "Bg", "relative_intensity": null, "raman_active": true, "kinetic_energy": "F 99%"}, {"frequency_cm-1": 161, "symmetry": "Ag", "relative_intensity": null, "raman_active": true, "kinetic_energy": "F 69%, Ag 31%"}, {"frequency_cm-1": 170, "symmetry": "Au (∥ b)", "relative_intensity": 26, "raman_active": false, "kinetic_energy": "F 56%, Ag 40%"}, {"frequency_cm-1": 173, "symmetry": "Bg", "relative_intensity": null, "raman_active": true, "kinetic_energy": "F 95%"}, {"frequency_cm-1": 206, "symmetry": "Bg", "relative_intensity": null, "raman_active": true, "kinetic_energy": "F 72%, Ag 28%"}, {"frequency_cm-1": 221, "symmetry": "Au (∥ b)", "relative_intensity": 0, "raman_active": false, "kinetic_energy": "F 97%"}, {"frequency_cm-1": 230, "symmetry": "Au (∥ b)", "relative_intensity": 0, "raman_active": false, "kinetic_energy": "F 84%, Pt 15%"}, {"frequency_cm-1": 239, "symmetry": "Ag", "relative_intensity": null, "raman_active": true, "kinetic_energy": "F 97%"}, {"frequency_cm-1": 239, "symmetry": "Bu (⊥ b)", "relative_intensity": 49, "raman_active": false, "kinetic_energy": "F 85%", "motion": "stretches Ag–F"}, {"frequency_cm-1": 259, "symmetry": "Bu (⊥ b)", "relative_intensity": 0, "raman_active": false, "kinetic_energy": "F 74%, Pt 24%"}, {"frequency_cm-1": 279, "symmetry": "Au (∥ b)", "relative_intensity": 0, "raman_active": false, "kinetic_energy": "F 97%"}, {"frequency_cm-1": 296, "symmetry": "Ag", "relative_intensity": null, "raman_active": true, "kinetic_energy": "F 96%", "motion": "stretches Ag–F"}, {"frequency_cm-1": 297, "symmetry": "Bu (⊥ b)", "relative_intensity": 4, "raman_active": false, "kinetic_energy": "F 92%", "motion": "stretches Ag–F"}, {"frequency_cm-1": 337, "symmetry": "Ag", "relative_intensity": null, "raman_active": true, "kinetic_energy": "F 99%", "motion": "stretches Ag–F"}, {"frequency_cm-1": 365, "symmetry": "Bu (⊥ b)", "relative_intensity": 2, "raman_active": false, "kinetic_energy": "F 96%", "motion": "stretches Ag–F"}, {"frequency_cm-1": 411, "symmetry": "Bu (⊥ b)", "relative_intensity": 40, "raman_active": false, "kinetic_energy": "F 80%, Ag 20%", "motion": "stretches Ag–F"}, {"frequency_cm-1": 413, "symmetry": "Ag", "relative_intensity": null, "raman_active": true, "kinetic_energy": "F 80%, Ag 20%", "motion": "stretches Ag–F"}, {"frequency_cm-1": 539, "symmetry": "Bu (⊥ b)", "relative_intensity": 47, "raman_active": false, "kinetic_energy": "F 80%, Pt 19%", "motion": "stretches Pt–F"}, {"frequency_cm-1": 551, "symmetry": "Ag", "relative_intensity": null, "raman_active": true, "kinetic_energy": "F 100%", "motion": "stretches Pt–F"}, {"frequency_cm-1": 554, "symmetry": "Au (∥ b)", "relative_intensity": 92, "raman_active": false, "kinetic_energy": "F 82%, Pt 18%", "motion": "stretches Pt–F"}, {"frequency_cm-1": 565, "symmetry": "Bu (⊥ b)", "relative_intensity": 100, "raman_active": false, "kinetic_energy": "F 84%, Pt 15%", "motion": "stretches Pt–F"}, {"frequency_cm-1": 569, "symmetry": "Bg", "relative_intensity": null, "raman_active": true, "kinetic_energy": "F 100%", "motion": "stretches Pt–F and Ag–F"}, {"frequency_cm-1": 586, "symmetry": "Ag", "relative_intensity": null, "raman_active": true, "kinetic_energy": "F 99%", "motion": "stretches Pt–F"}]}, "structure": {"cell": {"a": 9.075, "b": 7.23, "c": 4.634, "beta": 83.16}, "sites": [["Ag", "4i", 0.3592, 0, 0.2701], ["Pt", "2a", 0, 0, 0], ["F", "4i", 0.126, 0, 0.3096], ["F", "4i", 0.415, 0, 0.754], ["F", "8j", 0.132, 0.1856, 0.809]], "relaxed_in": "r²SCAN", "starting_structure": "a calculated one from the Alexandria database"}, "ground_state": {"method": "r²SCAN", "program": "dft", "energy_above_hull_meV_per_atom": 42, "magnetic_order": "antiferromagnetic"}, "notes_on_the_results": {"notes": ["The second strongest line, at 554 cm⁻¹, is 92% as strong as the strongest, so a small error could make them change places.", "The Born charges, as means over directions and each element's atoms, are 2.54 for Ag, 2.37 for Pt and −0.93 for F. A line's dipole needn't follow from the mean Born charges, since their principal values run from 1.94 to 3.32 for Ag, from 2.01 to 3.02 for Pt and from −2.28 to −0.26 for F.", "The remaining notes are on the crystal's structure and ground state.", "Without a U, the gap in r²SCAN of a compound with moments on an open d shell can be several times too narrow."]}, "run_times": {"this_property": ["r²SCAN finite-difference Γ-point phonons with their ground state (22 atoms, 144 k-points, spin-polarised): 25 min on 16 vCPUs (Intel Xeon).", "r²SCAN single point with Berry-phase polarisation, 34 runs (22 atoms, 224 k-points, spin-polarised): 36 s to 3.5 min each on 16 vCPUs, summing to 60 min.", "HSE06 single point (22 atoms, 30 k-points, spin-polarised): 52 s on 16 vCPUs (Intel Xeon).", "HSE06 DFPT permittivity and Born charges with their ground state (22 atoms, 30 k-points, further k-points of its own for the field's response, spin-polarised): 6.6 min on 32 vCPUs (AMD EPYC).", "Together these used 26 vCPU-hours."]}}